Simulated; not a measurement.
{"formula": "SrCoP2O7", "space_group": "P2_1/c", "property": "a calculation that gave no result", "of": {"calculation": "the dielectric response"}, "method": {"name": "the dielectric response, for the crystal as relaxed in r²SCAN+U (U = 2.3 eV on Co)", "program": "dft"}, "notes": ["Perturbation theory here doesn't take r²SCAN+U with spin. So this calculation moves atoms for the vibrations and the Born charges, and takes the electronic permittivity from HSE06, or failing that from PBEsol. It also repeats the whole in PBEsol, for comparison.", "The remaining notes are on the crystal's structure and ground state.", "In our tests on oxides, the gap in r²SCAN with a U missed measured ones by 0.5 eV on average, and was about as often too wide as too narrow.", "r²SCAN+U can choose the wrong magnetic order, or give one to a crystal that really has none."], "caution": "The crystal's structure or ground state is in some doubt; see the notes after the results.", "structure": {"cell": {"a": 5.337, "b": 8.243, "c": 13.774, "beta": 112.68}, "sites": [["Sr", "4e", 0.0082, 0.1609, 0.2219], ["Co", "4e", 0.2829, 0.6493, 0.6048], ["P", "4e", 0.3344, 0.1996, 0.0193], ["P", "4e", 0.4176, 0.0352, 0.6655], ["O", "4e", 0.1139, 0.1846, 0.9095], ["O", "4e", 0.1935, 0.0601, 0.7053], ["O", "4e", 0.2688, 0.0986, 0.1], ["O", "4e", 0.3198, 0.1135, 0.55], ["O", "4e", 0.3179, 0.6191, 0.7655], ["O", "4e", 0.3775, 0.6668, 0.4733], ["O", "4e", 0.4784, 0.6413, 0.1525]], "relaxed_in": "r²SCAN+U (U = 2.3 eV on Co)", "starting_structure": "a measured one from the Crystallography Open Database"}, "ground_state": {"method": "r²SCAN+U", "program": "dft", "energy_above_hull_meV_per_atom": 0, "magnetic_order": "antiferromagnetic", "kind_of_order_is_decided_in_this_method": false}, "notes_on_the_results": {"notes": ["It was stopped before it finished.", "The remaining notes are on the crystal's structure and ground state.", "The magnetic order is undecided, since the lowest states are too close to rank with confidence."]}, "run_times": {"this_calculation": ["r²SCAN+U finite-difference Γ-point phonons with their ground state, unfinished (44 atoms, 24 k-points, spin-polarised): 5.0 h on 16 vCPUs (AMD EPYC)."]}}